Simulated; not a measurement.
{"formula": "GeH4", "space_group": "P2_12_12_1", "property": "refractive index and optical absorption", "method": {"name": "r²SCAN+rVV10 by independent particles, moved to HSE06's gap, without excitons, local fields, phonons or spin–orbit coupling", "program": "dft", "known_error": "In our tests on three crystals of molecules or rare-gas atoms the refractive index was 6 to 9% too high, partly because their relaxed cells are denser than the measured ones."}, "notes": ["The onsets rest on HSE06's gap, which is too narrow in such crystals, and leave out excitons, which lower a real edge and so take back much of that error, or reverse it. In our two tests, that gap lay 0.3 and 0.4 eV above the measured edge of absorption.", "The remaining notes are on the crystal's structure and ground state.", "In a crystal of molecules, the gap in r²SCAN+rVV10 was typically 35 to 45% narrower than by G₀W₀ in our tests."], "structure": {"cell": {"a": 4.51, "b": 7.151, "c": 7.958}, "sites": [["Ge", "4a", 0.1519, 0.0098, 0.3519], ["H", "4a", 0.0348, 0.5496, 0.3037], ["H", "4a", 0.0445, 0.4255, 0.0123], ["H", "4a", 0.1018, 0.1265, 0.8069], ["H", "4a", 0.2134, 0.8082, 0.9153]], "relaxed_in": "r²SCAN+rVV10", "starting_structure": "a measured one, of the deuterated compound, from the Crystallography Open Database"}, "values": {"refractive_index_at_long_wavelengths": 1.62, "electronic_permittivity": 2.61, "refractive_index_at_589_nm": 1.64, "refractive_index_at_589_nm_by_polarisation": {"along a": 1.63, "along b": 1.64, "along c": 1.64}, "birefringence_at_long_wavelengths": 0.01, "birefringence_at_589_nm": 0.011, "abbe_number": 39, "onset_of_direct_absorption_at_1_per_μm_eV": 7.25, "onset_above_band_gap_eV": 0.03, "onset_of_direct_absorption_at_10_per_μm_eV": 7.66, "direct_absorption_at_589_nm_per_μm": 0, "efficiency_of_an_ideal_solar_cell_0.5_μm_thick_by_direct_absorption_percent": 0.0}, "ground_state": {"method": "r²SCAN+rVV10", "program": "dft", "energy_above_hull_meV_per_atom": 104, "magnetic_order": "none"}, "notes_on_the_results": {"notes": ["Every transition is moved up by 0.82 eV, which makes the least direct gap 7.22 eV, as in HSE06. That is also its band gap.", "The transition across r²SCAN+rVV10's least direct gap, at Γ, is allowed: its Kane energy 2|p|²/m is 2.90 eV, as a mean over polarisations (0.00 along a, 0.00 along b and 8.7 along c). Another strong transition lies only 0.04 eV higher, and isn't counted.", "Some polarisation reaches 1 per μm at 7.22 eV, and at 7.40 eV all of them do, a spread of 0.18 eV. By axis, it is first reached at 7.40 eV along a, 7.26 eV along b and 7.22 eV along c.", "Up to 14 eV, the mean ε₂, smoothed by 0.1 eV, has peaks of 7.2 at 8.4 eV and 6.3 at 9.4 eV.", "The remaining notes are on the crystal's structure and ground state.", "Its volume ends 6% smaller than in the measured structure from which it began. The calculation leaves out thermal and zero-point expansion."]}, "run_times": {"this_property": ["HSE06 single point with band energies (20 atoms, 24 k-points, bands at 6 k-points): 24 s on 16 vCPUs (Intel Xeon).", "r²SCAN+rVV10 single point with independent-particle optics (20 atoms, 72 k-points, 36-point k-mesh for the optics, 97 bands, k·p interpolation between the k-points): 39 s on 4 vCPUs (AMD EPYC).", "r²SCAN+rVV10 single point with independent-particle optics (20 atoms, 72 k-points, 1 k-point for the optics, 40 empty bands): 21 s on 4 vCPUs (AMD EPYC).", "Together these used 10 vCPU-minutes."]}}